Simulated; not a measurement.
{"compound": "Hf(C11H23N2)(C5Me5)(Me)2", "formula": "C23H44HfN2", "g_per_mol": 527.1, "ligands_with_charges_guessed_from_their_bond_lengths": {"C11H23N2": "CCN=C([N-]C(C)(C)C)C(C)(C)C, bound by 2 N in the start", "C5Me5": "Cc1c(C)c(C)[c-](C)c1C, bound by 5 C in the start", "Me": "[CH3-], bound by 1 C in the start"}, "crystal": "This packing is hypothetical. The start is the measured structure of Zr(C11H23N2)(C5Me5)(Me)2 (at 193 K, 2004, doi:10.1021/om049835z; COD 4063034), with its Zr replaced by Hf. A real crystal of the compound, if there is one, may pack or join in another way, which would probably make it less volatile. Some of its sites were disordered, and only one of each was kept. As it's used here, it's in P2_1/c and is made of molecules, with 4 C23H44HfN2 in a primitive cell.", "method": "Plane-wave PAW DFT in VASP 6.6.1, at 520 eV, without spin–orbit coupling. rev-vdW-DF2 relaxed the crystal, with its cell and in its starting symmetry unless a mode at Γ proved clearly unstable, and the free molecule. r²SCAN-D4, r²SCAN+rVV10 and, in all but the dearest crystals, PBE0-D4 are single points on those structures. The compound is taken to stay this crystal and to evaporate whole: melting, other crystal forms, the loss of a ligand and decomposition weren't calculated, so a value doesn't show that it can be sublimed. Each molecule is in a cube that keeps it over 9 Å from its images, with a dipole correction. The crystal's k-mesh is 2×2×1 for its energies, in a primitive cell of 8.7×10.0×27.5 Å, and repeats over at least 10.5 Å for its relaxation. PBE0's exact exchange is cut off at 7 Å in both phases. No larger or smaller molecule was tried in the vapour. Its vibrations weren't calculated, so it has no vapour pressure, and the crystal's stability is untested.", "known_errors": ["In a check against measurements, rev-vdW-DF2 met our marks for enthalpies and temperatures, but missed our mark for changes between like compounds. They're mostly halides, carbonyls, cyclopentadienyls and β-diketonates, with no amide or alkoxide. Some vibrations, single points and gases' shapes were redone after its first scores.", "On 69 measured crystals the enthalpy's mean error was 13% in rev-vdW-DF2, 13% in r²SCAN-D4, 19% in r²SCAN+rVV10 and 11% in PBE0-D4, with biases of +8%, +3%, +17% and +3%. Part of that is the measurements', as two of one compound differ by 13% on average, in the 39 that have several. In rev-vdW-DF2 the change between 92 like pairs was off by 14 kJ/mol (81% of its mean size), with the right sign in 40 of the 53 changes of 10 kJ/mol or more.", "On 29, the kelvins at which a measured pressure is reached were off by 8%, 12%, 8% and 12%, in that order of methods, and the pressures by a mean 1.0, 1.6, 1.0 and 1.7 powers of ten. For the 16 metal-organics, hypothetical packings included, log10 of the calculated pressure over the measured one averaged +1.2, +1.9, +0.1 and +2.4, and 9 M(acac)3's entropies of sublimation were 12 to 20% too high, which r²SCAN+rVV10's high enthalpies offset.", "Hypothetical packings were off by 24% in 25 enthalpies and 15% in 6 temperatures, in rev-vdW-DF2. The worst temperature, ZrBr4's, was off by -44%.", "A second DFT program, our DFT code, repeated 44 early crystals' static energies on the same structures. It differed by a mean 1.5% in r²SCAN+rVV10, but was always lower in rev-vdW-DF2: by 4 to 7% for compounds with carbon, and by up to 18% for halides.", "In small crystals, 680 eV (six tested) or finer grids (five) moved the static energies by 0.6% at most. Another 3 Å on the least vacuum and the mesh's least repeat (eleven) moved them by up to 0.3%, or 2% in SbI3. A larger cell for the vibrations moved six crystals' entropies by up to 1.6%, and their lowest optical modes by up to 7%, but in 39 whose first cell had forces of over 0.04 eV/Å it moved the entropy by up to 6%, and in 17 of those a low mode by 10 to 58%. ", "For a random 30 early molecules of over 35 atoms, a longer search of the gas's shapes, from another seed, gained at most 0.6 kJ/mol (0.3% of the static energy). "], "spin": {"net_unpaired_electrons": "0", "about": "No other spin of the crystal's own molecule was calculated."}, "sublimation": [{"change": "Hf(C11H23N2)(C5Me5)(Me)2, crystal → Hf(C11H23N2)(C5Me5)(Me)2, gas", "static_energy_kJ_per_mol": {"rev-vdW-DF2": 136.5, "r²SCAN-D4": 116.1, "r²SCAN+rVV10": 139.9, "PBE0-D4": 108.0, "range": "31.9 kJ/mol, 25% of their mean size"}, "enthalpy_at_298_K_kJ_per_mol_guessed_as_2RT_less": {"rev-vdW-DF2": 131.6, "r²SCAN-D4": 111.1, "r²SCAN+rVV10": 134.9, "PBE0-D4": 103.0, "range": "31.9 kJ/mol, 27% of their mean size"}}], "parts_of_the_first_static_energy_kJ_per_mol": {"parting_the_rigid_molecules_in_rev-vdW-DF2": 140.1, "their_relaxing_in_the_gas_in_rev-vdW-DF2": -3.6, "the_D4_term_of_r²SCAN-D4": 81.4, "the_D4_term_of_PBE0-D4": 125.1}, "in_rev-vdW-DF2": {"mean_bonds_Å": {"relaxed_crystal": {"Hf–N": 2.256, "Hf–C": 2.464}, "gas": {"Hf–N": 2.26, "Hf–C": 2.461}}, "crystal": {"density_g_per_cm3": 1.486, "short_contacts_between_molecules_Å": {"C···H": 2.7, "H···H": 2.14, "C···C": 3.57}, "space_group": "P2_1/c", "hall_symbol": "-P 2ybc", "cell_Å_and_degrees": [8.716, 9.953, 27.454, 90.0, 98.342, 90.0], "fractional_sites": "Hf 0.5595 0.2280 0.1355; N 0.7084 0.1496 0.0783; N 0.7436 0.3513 0.1113; C 0.8263 0.9441 0.0505; C 0.8739 0.4167 0.1914; C 0.8208 0.5960 0.1288; C 0.0232 0.4151 0.1222; C 0.7930 0.4836 0.0160; C 0.8860 0.2589 0.9936; C 0.5981 0.3185 0.9860; C 0.6943 0.2150 0.2658; C 0.3337 0.2322 0.2377; C 0.8241 0.9982 0.1940; C 0.2272 0.0169 0.1533; C 0.5246 0.8666 0.1293; C 0.6876 0.0401 0.0427; C 0.8622 0.4460 0.1359; C 0.7602 0.3323 0.0175; C 0.3582 0.2075 0.0753; C 0.4658 0.4259 0.1596; C 0.7471 0.2767 0.0698; C 0.6036 0.1428 0.2230; C 0.4385 0.1502 0.2108; C 0.6587 0.0419 0.1928; C 0.3910 0.0527 0.1737; C 0.5266 0.9862 0.1624; H 0.9340 0.9972 0.0456; H 0.8083 0.8610 0.0238; H 0.8433 0.9012 0.0879; H 0.7632 0.4365 0.2047; H 0.9639 0.4801 0.2123; H 0.9058 0.3106 0.1986; H 0.7005 0.6127 0.1351; H 0.8338 0.6341 0.0922; H 0.8976 0.6564 0.1560; H 0.1103 0.4811 0.1433; H 0.0313 0.4289 0.0830; H 0.0550 0.3101 0.1318; H 0.7100 0.5406 0.0343; H 0.9109 0.5116 0.0322; H 0.7780 0.5154 0.9771; H 0.8950 0.3060 0.9577; H 0.8618 0.1518 0.9868; H 0.0002 0.2669 0.0167; H 0.5486 0.2172 0.9844; H 0.6062 0.3515 0.9480; H 0.5159 0.3854 0.0009; H 0.8194 0.2175 0.2638; H 0.6788 0.1631 0.3004; H 0.6541 0.3193 0.2687; H 0.2219 0.2531 0.2146; H 0.3860 0.3294 0.2500; H 0.3082 0.1782 0.2708; H 0.8450 0.8987 0.2116; H 0.9049 0.0694 0.2150; H 0.8566 0.9916 0.1568; H 0.1485 0.1036 0.1531; H 0.2171 0.9791 0.1152; H 0.1819 0.9377 0.1756; H 0.6376 0.8483 0.1173; H 0.4944 0.7749 0.1486; H 0.4369 0.8766 0.0963; H 0.6702 0.0728 0.0041; H 0.5816 0.9848 0.0480; H 0.3691 0.2832 0.0466; H 0.2462 0.2250 0.0885; H 0.3517 0.1078 0.0573; H 0.4706 0.5030 0.1308; H 0.3423 0.4098 0.1629; H 0.5192 0.4695 0.1951"}, "gas": {"Hf(C11H23N2)(C5Me5)(Me)2": {"search": "The learned potential OrbMol-v2 relaxed 40 shaken starts, with any groups turned, and no other isomer tried. DFT relaxed the shape that it has in the crystal's start, and the potential's lowest. They ended within 0.3 kJ/mol. One ring was then turned halfway to its next atom and it was relaxed again, which gained under 0.3 kJ/mol, if anything.", "ligand_atoms_at_bonding_distance": "Hf has 7 C and 2 N", "dipole_D": 2.94, "structure_Å": "Hf -0.636 0.003 0.035; N 1.301 -0.538 -1.122; N 1.073 1.384 -0.062; C 2.778 -2.413 -1.682; C 1.214 1.879 2.288; C 1.363 3.795 0.739; C 3.251 2.085 0.919; C 2.365 2.995 -2.246; C 3.610 0.900 -2.744; C 1.234 1.318 -3.586; C -1.076 -0.186 3.626; C -3.710 -0.358 1.943; C 1.137 -2.112 2.228; C -3.279 -2.494 -0.385; C -0.344 -3.607 -0.160; C 1.600 -1.541 -2.133; C 1.728 2.306 0.902; C 2.221 1.473 -2.397; C -1.651 -0.207 -1.943; C -1.873 1.851 0.459; C 1.601 0.766 -1.155; C -1.201 -0.924 2.326; C -2.414 -1.008 1.572; C -0.250 -1.813 1.736; C -2.223 -1.966 0.534; C -0.888 -2.455 0.628; H 3.701 -1.818 -1.607; H 2.947 -3.230 -2.401; H 2.588 -2.854 -0.694; H 0.125 2.007 2.350; H 1.678 2.487 3.081; H 1.461 0.822 2.470; H 0.275 3.901 0.617; H 1.858 4.275 -0.111; H 1.658 4.346 1.646; H 3.705 2.682 1.726; H 3.740 2.369 -0.020; H 3.473 1.023 1.113; H 1.412 3.452 -1.951; H 3.142 3.293 -1.533; H 2.650 3.410 -3.226; H 4.050 1.495 -3.560; H 3.580 -0.144 -3.076; H 4.289 0.962 -1.879; H 0.915 0.291 -3.792; H 1.712 1.718 -4.494; H 0.327 1.912 -3.395; H -0.035 -0.107 3.966; H -1.639 -0.719 4.413; H -1.490 0.832 3.570; H -4.353 -0.193 1.065; H -3.557 0.616 2.427; H -4.276 -0.995 2.647; H 1.209 -3.151 2.596; H 1.421 -1.454 3.061; H 1.893 -1.990 1.436; H -4.074 -1.756 -0.565; H -2.867 -2.782 -1.364; H -3.756 -3.392 0.048; H 0.752 -3.654 -0.121; H -0.725 -4.560 0.249; H -0.648 -3.573 -1.218; H 1.828 -1.132 -3.128; H 0.708 -2.175 -2.260; H -1.360 0.664 -2.559; H -2.749 -0.176 -1.845; H -1.398 -1.115 -2.519; H -1.545 2.680 -0.194; H -2.922 1.627 0.188; H -1.898 2.243 1.492"}}}, "run_times": ["r²SCAN single point on a molecule, to choose its spin, in VASP (70 atoms): 65 s on 32 vCPUs (AMD EPYC).", "rev-vdW-DF2 relaxation of a crystal and its cell in VASP (280 atoms): 3,485 s on 32 vCPUs (AMD EPYC).", "single points on a crystal, up to r²SCAN+rVV10, in VASP (280 atoms): 735 s on 32 vCPUs (Intel Xeon).", "single points on a crystal, up to PBE0, in VASP (280 atoms): 5,145 s on 32 vCPUs (AMD EPYC).", "rev-vdW-DF2 single point on a molecule in its crystal's shape, in VASP (70 atoms): 88 s on 32 vCPUs (Intel Xeon).", "a search of a molecule's shapes, with the learned potential OrbMol-v2 (70 atoms): 303 s on 8 vCPUs (Intel Xeon).", "rev-vdW-DF2 relaxation of a molecule in VASP, 3 runs (70 atoms): 930 to 1,855 s each on 32 vCPUs (AMD EPYC).", "single points on a molecule, up to r²SCAN+rVV10, in VASP (70 atoms): 635 s on 32 vCPUs (Intel Xeon).", "single points on a molecule, up to PBE0, in VASP (70 atoms): 267 s on 32 vCPUs (AMD EPYC)."]}